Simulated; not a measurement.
{"material": "amorphous SiO₂/largely crystalline HfO₂ with an oxide layer of 50% Ca and 50% Dy", "family": "dipole layers between amorphous silica and largely crystalline hafnia", "design": {"dopant": "Ca", "codopant": "Dy", "share": 50}, "added_cations_1e14_per_cm2": {"Ca": 3.63, "Dy": 3.63}, "method": "Learned potentials made this structure. NEP89 quenched the two films, and PET-MAD relaxed them, and then, with every mass set to 25 u, melted the middle of the stack at 5000 K, held it at 3200 K for 4.5 ps, cooled it to 1400 K in 9 ps and then to 100 K, and relaxed it. r²SCAN in our DFT code at 500 eV (PAW, Γ point, dipole correction) then relaxed it for up to 12 steps, towards 0.12 eV/Å. Atoms tagged 0 stayed where the potentials put them, and those tagged 2 moved as one body. The undoped stacks' and crystalline oxides' values were calculated beforehand in our DFT code, with the same PAW files. A threshold shift is the vacuum step of a blank, which is the same stack with a layer of HfO₂, less this stack's. The learned potential is poor for open 4f shells, so it melted Y in place of Dy, and only the DFT relaxation tells the two apart. There Dy is trivalent, with its 4f electrons held in the core, so their levels are left out of the gap.", "check_against_measurements": "This method missed its check: for six elements, differences between mean shifts were 0.32 V off, where 0.25 was allowed and predicting no change gives 0.44. That supports a large change's direction, and not its size. The other quantities are unchecked. No measured shift was compared for Ca. Measured with Dy alone, in other stacks: about −0.25 V from a 1 nm cap, of which an unknown share reached the interface (Van Elshocht et al., Journal of Vacuum Science and Technology B 27, 209, 2009).", "limits": "There is no silicon channel, gate metal or fixed charge, and the layer was put at the interface by hand. The potentials have no explicit long-range electrostatics. PET-MAD's energies favour large dipoles more than r²SCAN's do, so it probably exaggerates differences between layers. The slab's free faces can set its gap. The melt's height is fixed by an assumed volume for each oxide, which the added thickness mostly repeats.", "note": "This is one small glass. Its step scatters from glass to glass by 0.6 to 1.2 V, depending on the layer, so only the mean of many is a prediction. A state's shares are as our DFT code divides it among the atoms, and another division would give other shares.", "caution": "Some of these results are doubtful; see the notes after them.", "zero_of_the_shifts": "The blank only adds HfO₂ to HfO₂, which should shift nothing, yet its vacuum step lies 0.26 ± 0.05 V from that of the stack with no layer, for an unknown cause. So the zero of these shifts is unsure by about that much, and those from the blank were mostly more negative than the measured ones.", "threshold_shift_of_all_cells_V": {"mean": -0.68, "standard_error": 0.082, "cells": 128, "mean_from_the_stack_with_no_layer": -0.415}, "r2SCAN": {"vacuum_step_hafnia_less_silica_eV": -1.534, "slab_gap_eV": 4.084, "highest_filled_state_shares": {"Si": 0.0, "O": 0.95, "Hf": 0.03, "Dy": 0.02, "Ca": 0.0}, "lowest_empty_state_shares": {"Si": 0.02, "O": 0.49, "Hf": 0.43, "Dy": 0.03, "Ca": 0.04}, "threshold_shift_V": -0.319, "largest_force_left_eV_per_angstrom": 0.091, "dopants": {"Ca": {"effective_coordination_number": 4.6, "oxygen_bond_angstrom": 2.323, "share_of_its_oxygens_on_Si": 0.47, "share_of_its_oxygens_on_Hf": 0.71}, "Dy": {"effective_coordination_number": 6.22, "oxygen_bond_angstrom": 2.277, "share_of_its_oxygens_on_Si": 0.22, "share_of_its_oxygens_on_Hf": 0.83}}, "Si_O_Si_bridges": 44, "oxygens_on_one_Si": 8, "O_O_bonds": 0}, "structure_from_the_learned_potentials": {"cell_angstrom": [10.5, 10.5, 29.0], "elements": "Si Si Si O O O O O Si O O O O O O O O O Si O Si O O O Si O O O O O Si O Si O O Si Si O Si Si Si O O O Si O O O Si O O Si O Si Si O O O O O O O O Si O O O Si Si O Si Si Hf O O Hf Hf O Hf O O O O O O Hf O Hf O Hf Hf O O Hf Hf O O O O Hf O O Hf O O O O Hf Hf Hf O Hf O O O O O Hf O O O O O Hf O Hf Hf O Hf O O O Hf O Hf O O O O O Hf O O O Dy O Dy Ca Dy O O Dy Ca Ca O Ca O O O O O O", "tags": "101000110010010110110100101010110101100011110110011011010001100101011000122122212221121222221212122211121121112211112121112121221111222221211121111111111111111111", "positions_angstrom": [[4.834, 8.017, 11.575], [5.356, 6.507, 5.982], [5.453, 1.775, 9.265], [4.18, 5.397, 5.82], [1.628, 4.806, 5.749], [1.114, 8.47, 7.916], [4.704, 2.874, 10.134], [4.809, 4.694, 14.554], [8.049, 5.33, 6.193], [6.78, 2.412, 8.646], [2.796, 10.195, 11.463], [6.089, 2.103, 6.129], [2.906, 4.525, 8.045], [2.066, 1.735, 13.038], [0.042, 10.028, 6.117], [8.439, 3.155, 11.449], [7.525, 5.023, 14.136], [6.75, 5.894, 5.388], [3.071, 5.583, 9.254], [4.425, 3.3, 17.841], [1.043, 8.726, 6.323], [5.321, 8.01, 10.002], [2.514, 9.02, 5.764], [9.442, 9.755, 8.45], [0.432, 1.761, 9.69], [4.476, 9.098, 7.668], [3.168, 7.844, 11.676], [7.927, 3.803, 6.702], [4.466, 1.391, 12.166], [8.487, 1.21, 6.898], [9.582, 4.033, 10.724], [1.94, 1.755, 10.337], [0.017, 8.71, 9.073], [0.187, 4.395, 11.874], [3.513, 2.834, 6.108], [2.767, 1.256, 11.706], [8.734, 1.63, 11.963], [0.571, 7.324, 5.663], [4.574, 1.642, 6.481], [4.758, 7.742, 8.502], [4.562, 4.084, 11.167], [9.854, 1.08, 10.824], [5.75, 0.44, 10.091], [5.761, 4.064, 12.225], [0.358, 5.767, 6.102], [10.417, 3.273, 9.581], [0.835, 8.956, 10.448], [5.62, 6.753, 7.564], [9.351, 6.058, 8.628], [1.804, 5.526, 10.254], [8.846, 5.166, 9.87], [4.083, 9.208, 6.087], [4.407, 5.342, 10.173], [1.724, 4.941, 11.773], [9.804, 0.37, 7.321], [9.632, 7.426, 9.393], [4.896, 7.964, 5.362], [0.142, 5.61, 7.723], [4.504, 1.344, 8.086], [7.277, 0.871, 12.087], [5.311, 6.914, 12.624], [0.369, 1.413, 8.025], [4.37, 0.25, 5.663], [6.158, 4.214, 13.818], [9.456, 5.36, 5.367], [1.109, 8.869, 13.136], [3.315, 7.041, 8.668], [1.874, 8.906, 11.725], [5.754, 0.414, 11.699], [8.207, 6.273, 7.514], [3.06, 4.377, 6.421], [7.349, 2.369, 7.11], [6.113, 7.366, 18.306], [9.807, 5.081, 23.582], [6.31, 7.888, 23.637], [8.044, 10.311, 19.547], [1.06, 9.039, 23.206], [9.809, 10.33, 23.583], [8.058, 3.788, 23.21], [1.086, 3.268, 17.945], [1.059, 7.569, 21.815], [1.057, 5.044, 21.624], [2.808, 5.081, 23.577], [6.579, 2.75, 14.469], [10.19, 2.346, 15.908], [2.809, 1.205, 22.107], [0.784, 0.666, 17.77], [8.061, 9.038, 23.21], [6.306, 2.638, 23.638], [6.308, 1.202, 22.112], [1.058, 3.789, 23.205], [8.056, 2.317, 21.824], [2.309, 2.915, 15.64], [2.81, 6.455, 22.107], [9.766, 2.156, 17.913], [4.567, 10.294, 21.625], [3.565, 0.505, 15.61], [2.81, 7.891, 23.633], [4.564, 5.045, 21.626], [4.559, 3.788, 23.208], [2.813, 0.4, 19.712], [6.444, 3.783, 19.466], [4.639, 9.49, 16.311], [8.059, 7.568, 21.821], [9.566, 3.646, 19.366], [8.127, 0.888, 17.893], [8.058, 5.041, 21.627], [4.438, 4.579, 19.452], [8.055, 4.987, 19.543], [0.889, 10.08, 19.402], [4.561, 7.569, 21.819], [9.806, 1.202, 22.11], [4.729, 5.979, 17.934], [9.825, 0.953, 19.96], [2.78, 3.478, 19.866], [6.344, 6.275, 20.042], [8.058, 10.292, 21.628], [8.634, 3.277, 14.914], [6.308, 5.079, 23.584], [9.48, 8.967, 19.222], [0.817, 5.731, 17.848], [1.302, 8.373, 18.425], [1.057, 10.294, 21.623], [10.013, 7.338, 18.123], [9.812, 7.89, 23.633], [4.744, 10.174, 19.524], [4.562, 9.039, 23.208], [1.056, 2.318, 21.816], [1.132, 4.598, 19.57], [6.287, 1.006, 19.988], [8.123, 3.376, 16.919], [9.815, 6.196, 19.98], [6.31, 6.452, 22.111], [4.559, 2.319, 21.818], [9.808, 6.453, 22.109], [6.309, 10.329, 23.586], [2.81, 10.331, 23.576], [9.942, 4.864, 15.025], [2.807, 2.641, 23.631], [3.525, 8.066, 15.62], [1.029, 4.295, 16.134], [4.255, 8.64, 18.196], [9.809, 2.64, 23.635], [6.483, 8.982, 19.475], [6.366, 2.358, 17.846], [3.091, 3.971, 11.928], [3.696, 6.476, 14.044], [3.937, 2.378, 14.283], [2.775, 6.961, 17.536], [5.422, 9.429, 12.213], [2.759, 6.033, 19.814], [2.848, 1.847, 17.517], [0.461, 7.042, 14.364], [0.845, 0.843, 14.542], [7.969, 6.396, 17.968], [7.856, 6.663, 15.638], [1.844, 5.94, 12.995], [4.959, 0.571, 17.754], [9.315, 1.765, 13.481], [2.136, 5.876, 15.66], [6.345, 8.277, 16.448], [9.759, 7.653, 16.202]]}, "structure_after_r2SCAN": {"cell_angstrom": [10.5, 10.5, 29.0], "elements": "Si Si Si O O O O O Si O O O O O O O O O Si O Si O O O Si O O O O O Si O Si O O Si Si O Si Si Si O O O Si O O O Si O O Si O Si Si O O O O O O O O Si O O O Si Si O Si Si Hf O O Hf Hf O Hf O O O O O O Hf O Hf O Hf Hf O O Hf Hf O O O O Hf O O Hf O O O O Hf Hf Hf O Hf O O O O O Hf O O O O O Hf O Hf Hf O Hf O O O Hf O Hf O O O O O Hf O O O Dy O Dy Ca Dy O O Dy Ca Ca O Ca O O O O O O", "tags": "101000110010010110110100101010110101100011110110011011010001100101011000122122212221121222221212122211121121112211112121112121221111222221211121111111111111111111", "positions_angstrom": [[4.883, 8.004, 11.582], [5.356, 6.507, 5.982], [5.445, 1.788, 9.26], [4.18, 5.397, 5.82], [1.628, 4.806, 5.749], [1.114, 8.47, 7.916], [4.674, 2.876, 10.127], [4.557, 4.744, 14.527], [8.049, 5.33, 6.193], [6.78, 2.412, 8.646], [2.825, 10.163, 11.229], [6.089, 2.103, 6.129], [2.906, 4.525, 8.045], [1.939, 1.614, 12.916], [0.042, 10.028, 6.117], [8.283, 3.146, 11.312], [7.3, 5.046, 14.121], [6.75, 5.894, 5.388], [3.049, 5.581, 9.248], [4.223, 3.37, 17.442], [1.043, 8.726, 6.323], [5.335, 7.99, 10.003], [2.514, 9.02, 5.764], [9.442, 9.755, 8.45], [0.372, 1.784, 9.658], [4.476, 9.098, 7.668], [3.213, 7.839, 11.714], [7.927, 3.803, 6.702], [4.377, 1.362, 12.126], [8.487, 1.21, 6.898], [9.476, 4.0, 10.648], [1.882, 1.795, 10.279], [0.017, 8.71, 9.073], [0.113, 4.264, 11.787], [3.513, 2.834, 6.108], [2.698, 1.198, 11.606], [8.635, 1.661, 11.894], [0.571, 7.324, 5.663], [4.574, 1.642, 6.481], [4.758, 7.742, 8.502], [4.471, 4.045, 11.193], [9.79, 1.105, 10.795], [5.73, 0.444, 10.076], [5.605, 3.943, 12.323], [0.358, 5.767, 6.102], [10.287, 3.265, 9.477], [0.819, 8.908, 10.455], [5.62, 6.753, 7.564], [9.351, 6.058, 8.628], [1.729, 5.485, 10.172], [8.79, 5.205, 9.87], [4.083, 9.208, 6.087], [4.34, 5.34, 10.238], [1.604, 4.904, 11.682], [9.804, 0.37, 7.321], [9.625, 7.431, 9.382], [4.896, 7.964, 5.362], [0.142, 5.61, 7.723], [4.504, 1.344, 8.086], [7.204, 0.871, 12.089], [5.367, 6.93, 12.66], [0.369, 1.413, 8.025], [4.37, 0.25, 5.663], [5.933, 4.233, 13.914], [9.456, 5.36, 5.367], [1.169, 8.946, 13.084], [3.315, 7.041, 8.668], [1.912, 8.909, 11.672], [5.691, 0.419, 11.677], [8.207, 6.273, 7.514], [3.06, 4.377, 6.421], [7.349, 2.369, 7.11], [5.903, 7.371, 17.977], [9.57, 5.042, 23.236], [6.073, 7.849, 23.291], [7.78, 10.348, 19.197], [0.824, 9.0, 22.86], [9.572, 10.292, 23.237], [7.821, 3.749, 22.865], [0.86, 3.288, 17.712], [0.822, 7.53, 21.47], [0.82, 5.006, 21.278], [2.571, 5.042, 23.231], [6.352, 2.824, 14.73], [9.95, 2.393, 15.778], [2.572, 1.166, 21.761], [0.576, 0.682, 17.469], [7.824, 8.999, 22.864], [6.069, 2.599, 23.292], [6.071, 1.163, 21.767], [0.821, 3.75, 22.86], [7.819, 2.278, 21.478], [2.041, 2.884, 15.441], [2.573, 6.416, 21.762], [9.556, 2.202, 17.786], [4.33, 10.255, 21.279], [3.184, 0.519, 15.418], [2.573, 7.852, 23.287], [4.327, 5.006, 21.28], [4.322, 3.75, 22.862], [2.58, 0.429, 19.393], [6.223, 3.744, 19.073], [4.336, 9.534, 16.049], [7.822, 7.529, 21.476], [9.444, 3.649, 19.281], [7.891, 0.969, 17.564], [7.821, 5.003, 21.281], [4.281, 4.591, 19.093], [7.854, 4.919, 19.087], [0.649, 10.067, 19.068], [4.324, 7.53, 21.473], [9.57, 1.164, 21.764], [4.503, 6.016, 17.602], [9.581, 0.947, 19.629], [2.612, 3.48, 19.482], [6.127, 6.226, 19.67], [7.821, 10.254, 21.282], [8.511, 3.356, 14.808], [6.071, 5.04, 23.239], [9.223, 9.01, 18.836], [0.565, 5.758, 17.544], [1.052, 8.373, 18.121], [0.82, 10.255, 21.278], [9.739, 7.362, 17.794], [9.575, 7.851, 23.288], [4.53, 10.199, 19.195], [4.326, 9.0, 22.862], [0.82, 2.279, 21.47], [0.931, 4.626, 19.267], [6.058, 0.995, 19.672], [8.077, 3.627, 16.972], [9.53, 6.225, 19.615], [6.073, 6.413, 21.765], [4.322, 2.28, 21.472], [9.571, 6.415, 21.763], [6.072, 10.29, 23.24], [2.573, 10.292, 23.23], [9.814, 4.873, 14.716], [2.57, 2.602, 23.286], [3.233, 8.094, 15.369], [0.824, 4.317, 15.902], [3.996, 8.67, 17.905], [9.572, 2.601, 23.289], [6.255, 8.986, 19.131], [6.159, 2.452, 17.3], [2.978, 3.957, 11.926], [3.508, 6.522, 13.863], [3.697, 2.425, 14.162], [2.54, 6.982, 17.289], [5.414, 9.434, 12.216], [2.538, 6.051, 19.5], [2.636, 1.917, 17.406], [0.353, 7.143, 14.198], [0.837, 0.85, 14.617], [7.724, 6.458, 17.564], [7.551, 7.02, 15.143], [1.658, 6.009, 12.804], [4.757, 0.626, 17.443], [9.156, 1.892, 13.406], [1.968, 5.859, 15.428], [6.062, 8.384, 16.128], [9.516, 7.75, 15.871]]}, "notes_on_the_results": {"known_limit": "Where our DFT code holds a lanthanide's 4f shell in the core, it uses pslibrary's PAW files with an added f projector. That projector was set by agreement with VASP, so a repeat in VASP isn't wholly independent. "}, "run_times": ["melt and quench of 2 cells with the learned potential PET-MAD, 64 runs (162 atoms): 2,986 to 5,353 s each on 4 vCPUs (AMD EPYC, Intel Xeon).", "r²SCAN relaxation in our DFT code, 128 runs (162 atoms): 137 to 1,012 s each on 16 vCPUs (AMD EPYC, Intel Xeon).", "HSE06 single point in our DFT code, 4 runs (162 atoms): 480 to 729 s each on 16 vCPUs (AMD EPYC)."]}